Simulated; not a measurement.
{"material": "amorphous Zr₇₆Ba₁₇Ti₇ oxide", "nominal_atomic_percent": {"Ba": 6.01, "O": 64.66, "Ti": 2.47, "Zr": 26.86}, "how_its_cells_were_made": "The learned potential PET-MAD-S 1.6 cooled 6 melts of about 100 atoms (starting temperature 3800 to 4200 K) at 83 to 92 K/ps, with its pressure corrected to DFT's, to 45% of their starting temperature, and then to 300 K in a few ps. VASP, in r²SCAN+rVV10 without spin, then relaxed each glass's atoms and volume at 0 K. Springs kept the hot anions from pairing. So fast a quench leaves more disorder than a real glass has, and the composition may really crystallise or unmix.", "cell": "Number 5 of 6. One cell's values scatter about the glass's.", "atoms_in_the_cell": {"Ba": 6, "O": 64, "Ti": 2, "Zr": 27}, "structure": {"method": "A learned potential's quench, last relaxed in r²SCAN+rVV10 by our DFT code.", "cubic_cell_side_angstrom": 11.046, "positions_angstrom": {"Ba": [[6.76, 1.78, 3.17], [1.73, 7.64, 8.54], [8.96, 2.35, 10.73], [8.15, 6.74, 6.61], [1.7, 8.81, 3.82], [9.25, 2.88, 5.98]], "O": [[3.38, 10.98, 4.11], [4.48, 5.07, 4.7], [0.15, 8.93, 10.57], [4.07, 8.56, 4.76], [6.58, 2.06, 6.94], [8.87, 5.88, 0.14], [6.13, 10.42, 4.83], [8.53, 0.63, 4.55], [8.61, 8.83, 5.22], [9.33, 0.42, 7.04], [4.42, 2.4, 4.58], [5.32, 5.89, 10.76], [8.29, 6.2, 3.25], [7.1, 4.37, 1.53], [0.06, 1.78, 4.18], [1.06, 2.13, 7.0], [6.1, 7.12, 4.44], [9.19, 3.8, 8.61], [8.41, 0.47, 1.54], [9.26, 2.9, 2.53], [10.58, 5.27, 6.67], [7.0, 0.48, 10.17], [4.66, 4.93, 2.18], [8.58, 8.59, 10.93], [4.58, 2.3, 1.64], [1.48, 2.3, 10.36], [1.34, 4.39, 8.82], [5.77, 8.36, 6.61], [10.4, 7.13, 1.83], [2.34, 1.89, 2.95], [0.38, 6.13, 10.37], [2.71, 6.56, 0.16], [7.61, 9.03, 2.54], [10.87, 4.08, 0.82], [10.96, 9.27, 7.69], [4.11, 3.61, 7.66], [2.37, 6.62, 5.73], [5.62, 10.68, 1.9], [4.21, 6.85, 8.11], [3.8, 9.12, 9.78], [10.74, 4.75, 3.52], [1.09, 10.84, 5.55], [2.45, 10.79, 0.82], [7.76, 9.31, 8.01], [2.14, 4.22, 1.87], [10.21, 0.19, 9.63], [6.2, 3.37, 9.76], [3.62, 4.07, 10.21], [6.05, 8.67, 10.71], [3.42, 0.97, 6.69], [5.92, 7.21, 1.78], [0.03, 1.25, 1.42], [4.04, 1.31, 9.37], [6.95, 3.99, 4.63], [3.18, 9.41, 7.28], [6.79, 6.77, 8.98], [3.86, 8.78, 2.15], [10.8, 7.25, 4.58], [5.37, 10.63, 7.95], [1.87, 3.79, 4.63], [9.73, 7.18, 8.86], [5.93, 5.3, 6.88], [1.75, 0.19, 8.85], [10.45, 9.73, 3.01]], "Ti": [[10.32, 7.42, 0.06], [3.5, 10.58, 8.68]], "Zr": [[9.86, 0.55, 3.03], [6.3, 5.49, 3.31], [0.52, 3.06, 2.58], [10.45, 5.2, 8.71], [5.21, 3.88, 0.52], [5.64, 8.79, 3.26], [5.1, 5.16, 8.76], [2.44, 2.57, 8.54], [2.09, 1.51, 5.1], [3.67, 0.46, 2.13], [7.25, 10.17, 0.73], [5.42, 3.49, 5.99], [0.72, 5.59, 5.12], [9.31, 8.08, 3.39], [1.72, 4.7, 10.97], [7.15, 6.87, 11.01], [9.52, 9.33, 9.06], [4.44, 6.85, 5.88], [0.86, 0.41, 10.83], [5.95, 1.51, 8.82], [3.49, 3.74, 3.33], [7.86, 10.39, 6.03], [9.26, 4.88, 1.99], [4.36, 10.33, 5.87], [5.72, 8.54, 8.54], [0.24, 0.15, 7.29], [4.18, 7.76, 0.49]]}}, "density": {"method": "The volume that VASP's r²SCAN+rVV10 gave after the learned potential's quench.", "known_error": "It was 4% from the measured density (root mean square) in 45 oxide glasses and dense films.", "g_per_cm3": 5.43}, "thermal_conductivity": {"method": "Calculated by the harmonic theory of Allen and Feldman, in r²SCAN+rVV10 without spin, by our plane-wave PAW DFT code. That relaxed the cell's atoms again at its volume, to 0.003 eV/Å, and found its force constants by perturbation theory, at 500 eV and Γ. They were interpolated to 4×4×4 wavevectors, with the long-ranged forces of the Born charges. A mode's diffusivity sums its couplings to the others by the heat flux, and we gave that sum's delta function a Gaussian's standard deviation of 1.1 meV, which is four spacings of the lower half of the modes. The modes have Bose–Einstein statistics, and the structure is frozen at every temperature. Anharmonicity, the long free paths of sound waves, any electrons' heat and a film's interfaces are left out.", "known_error": "It usually reads low, and it failed its check on films. For about 55 bulk oxide glasses at room temperature, it gave a median 0.8 of the measured value, and 0.65 to 1.1 for eight in ten. About a quarter of those were measured as diffusivities, which we multiplied by our own heat capacities. For 19 oxide and nitride films the median was 0.8 too, but that range was 0.5 to 1.6, and it predicted the changes between one laboratory's films no better than assuming none. In–Zn and In–Ga–Zn oxides read 0.45 to 0.75, and no oxide of Hf or Zr could be checked. Other temperatures are nearly unchecked, and the cold values can be much lower still, as Si₃N₄'s was at 100 K.", "at_300_k_w_per_m_k": 0.866, "along_x_y_and_z_at_300_k_w_per_m_k": [0.854, 0.834, 0.91], "by_temperature_w_per_m_k": {"100 K": 0.425, "150 K": 0.598, "200 K": 0.721, "250 K": 0.807, "300 K": 0.866, "400 K": 0.938, "500 K": 0.978, "600 K": 1.0}}, "dielectric_response": {"method": "Perturbation theory in r²SCAN+rVV10 by our DFT code, on a shifted 2×2×2 mesh, with the ions' part from the harmonic modes at Γ. One soft mode can dominate that part in a cell.", "known_error": "These weren't themselves checked against measurements. In 356 oxide cells both constants were a median 2% above those of a method in VASP, whose static constant erred by about 25% against measured oxides. That one was 1.6 to 1.8 times too high for five of nine films with much La or Zr, and only 0.4 to 0.6 of the four highest measured constants, those of Nb₂O₅, SrTa₂O₆, LaLuO₃ and a bismuth borate.", "electronic_dielectric_constant": 4.47, "static_dielectric_constant": 23.7, "mean_born_charges_e": {"Ba": 2.83, "O": -2.57, "Ti": 4.51, "Zr": 5.12}}, "run_times": ["r²SCAN+rVV10 relaxation, perturbation theory with a field and Allen–Feldman sums in our DFT code (99 atoms): 596 s on 16 vCPUs (AMD EPYC)."]}